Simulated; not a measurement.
{"formula": "VCr3", "space_group": "Cmcm", "property": "magnetocrystalline anisotropy and orbital moments", "method": {"name": "r²SCAN with spin–orbit coupling, in the projected form, by second variation, summed by tetrahedra, without the spins' canting", "program": "dft", "known_error": "On 20 ferromagnetic metals in our tests, given their measured structures and orders, it had the measured easy direction for 16 and the anisotropy constant within a factor of two for 10, but another order can reverse its sign. r²SCAN has no unique form for spins that can tilt. On 60 random magnets with small cells, in the DFT code but with smearing, older PAW data and coarser k-meshes, the spin–orbit part in its multicollinear form, which we trust less, differed from the projected form's by a median of 21%, and had the other sign for 6."}, "notes": ["The anisotropy is for 0 K, and includes the dipolar energy. We haven't tested the orbital moments against measurements.", "The remaining notes are on the crystal's structure and ground state.", "r²SCAN can give a metal moments that are too large, or that the real one lacks, and can choose the wrong order."], "structure": {"cell": {"a": 5.925, "b": 8.338, "c": 4.168}, "sites": [["V", "4c", 0, 0.1224, 0.25], ["Cr", "4c", 0, 0.6251, 0.25], ["Cr", "8g", 0.2491, 0.375, 0.25]], "relaxed_in": "r²SCAN", "starting_structure": "a calculated one from the Open Quantum Materials Database"}, "values": {"anisotropy_constant_MJ_per_m3": 0.06, "anisotropy_energy_meV_per_magnetic_atom": 0.0048, "easy_axis": "b", "hard_axis": "a", "direction_is_clear_of_the_k_point_error": true, "spin_magnetisation_T": 0.12, "orbital_moments_μB": {"spins along b": {"V": -0.023, "Cr1": -0.014, "Cr2": -0.009}, "spins along c": {"V": -0.02, "Cr1": -0.014, "Cr2": -0.009}}}, "ground_state": {"method": "r²SCAN", "program": "dft", "energy_above_hull_meV_per_atom": null, "magnetic_order": "ferrimagnetic"}, "notes_on_the_results": {"notes": ["In the calculated order, spins are opposed in all of the Cr2–V pairs at 2.54 Å and in all of the Cr1–Cr2 pairs at 2.56 Å. An element's sites are numbered as they come in the structure. The real crystal's pattern can be another.", "Spin–orbit coupling is added to the collinear state by second variation. In r²SCAN the spin moments within atomic spheres are V −1.36, Cr1 −2.37, Cr2 2.16 μB. The magnetic atoms are taken to be those of V, Cr1 and Cr2.", "The easiest direction is b. Spins along c cost 0.0048 meV per magnetic atom more, and along a, the hardest, 0.0064. The barrier between the first two is K = 0.060 MJ/m³, to within about 0.004 from the k-points and how they are summed.", "In meV per magnetic atom, the energy along c less that along b is made of +0.0049 from spin–orbit coupling in second variation with smearing, −0.0001 from removing the smearing and +0.0001 from the dipolar fields between the atoms (without a sample's shape). Half the change in each element's spin–orbit energy is V +0.0033, Cr +0.0016. That splits what two elements cause together equally between them, and would add up to the first part if second order were exact.", "Orbital moments are means over a site's atoms, projected on orthogonalised (Löwdin) atomic orbitals, in second variation, and positive where parallel to the atom's spin.", "The anisotropy field 2|K|/M would be 1.31 T and the hardness 2.38, but no field, magnetic hardness or energy product is given as a value where μ₀M is under 0.2 T.", "The dipolar part is summed over the spin density of the run without spin–orbit coupling. It leaves out each atom's field on itself, taking an atom to be all the points that lie nearest to it.", "In its projected form, r²SCAN sees the spin density only along the direction that is being tested, so a tilt of the spins away from that direction has no exchange field. Symmetry lets the spins cant when they lie along some of these directions. The projected form leaves out the energy of that canting, which can exceed the whole anisotropy, and reverse its sign.", "The finest k-mesh has 4,096 points. The directions' energies are summed on it by tetrahedra, which have no smearing but converge more slowly with the k-mesh. The density, the spin and orbital moments and the elements' shares have a Gaussian smearing of 0.1 eV. The PAW data and the cutoff, of 528 eV, are the defaults of the DFT code.", "The remaining notes are on the crystal's structure and ground state.", "The energy above the hull isn't given."]}, "run_times": {"this_property": ["r²SCAN single point (8 atoms, 512 k-points, spin-polarised): 17 s on 4 vCPUs (Intel Xeon).", "NumPy and SciPy, dipolar sum over the spin density: 2 s on 4 vCPUs (Intel Xeon).", "r²SCAN single point with force-theorem magnetic anisotropy, continued from the converged state (8 atoms, 512 k-points, 4,096-point k-mesh for the non-self-consistent bands, spin-polarised): 2.7 min on 4 vCPUs (Intel Xeon).", "Together these used 12 vCPU-minutes."]}}